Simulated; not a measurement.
{"formula": "MgNiAl5", "space_group": "P4/mmm", "property": "relaxed structure and formation energy", "method": {"name": "r²SCAN", "program": "dft", "known_error": "On alloys and other crystals with few anions or none in our tests, it missed measured formation enthalpies by 0.05 eV per atom and volumes by 1.5% on average. Its competing phases and elements may have used any of our builds. Put on one zero, their energies agreed within 0.13 meV per atom in nine of ten, but about one magnetic run in fifty ended in another state."}, "notes": ["A learned potential took the relaxation's first steps, and DFT finished it. No distortion of lower symmetry was looked for, except any that an order of spins or orbitals brings, so the crystal may be unstable against one.", "The hull is built from a list of measured and predicted phases of these elements, in the same method. Most of those were relaxed by a learned potential and then loosely by DFT, which in a few left the potential's cell as it was.", "In our tests the cohesive energies of 22 transition metals missed by 0.4 eV per atom on average, and a compound carries its elements' errors in proportion.", "The states at the Fermi level are averaged over about 0.1 eV.", "A label such as Al1 counts that element's sites, in the structure's order.", "The formation energy is relative to hcp Mg, ferromagnetic fcc Ni and fcc Al.", "Our list of phases has no other structure of this formula, so none was compared."], "values": {"formation_energy_eV_per_atom": -0.204, "energy_above_hull_meV_per_atom": 37, "cohesive_energy_eV_per_atom": 3.68, "band_gap_eV": 0.0, "states_at_fermi_level_per_eV_per_atom": 0.31, "unenhanced_sommerfeld_coefficient_mJ_per_K2_per_mol_of_atoms": 0.73, "density_g_per_cm3": 3.21, "volume_Å3_per_atom": 16.1, "magnetic_order": "none", "dimensions_of_bonding": 3, "is_polar": false, "nearest_neighbours_Å": {"Ni–Al": 2.45, "Al–Al": 2.67, "Mg–Al": 2.87}, "neighbours": {"Mg": "12 Al (8 at 2.87 and 4 at 2.90 Å) [cuboctahedron]", "Ni": "8 Al at 2.45 Å [cube]", "Al1": "8 Al at 2.87 Å and 4 Mg at 2.90 Å [cuboctahedron]", "Al2": "2 Ni at 2.45 Å, 7 Al (1 at 2.67, 2 at 2.87 and 4 at 2.90 Å) and 2 Mg at 2.87 Å"}, "shortest_distances_of_other_pairs_Å": {"Mg–Ni": 3.34}, "lowest_mixture_of_other_formulas": [{"formula": "MgNiAl4", "space_group": "Pmma", "share_of_atoms": 0.857, "formation_energy_eV_per_atom": -0.282, "structure_is_from": "Alexandria"}, {"formula": "Al", "share_of_atoms": 0.143}], "energy_above_that_mixture_meV_per_atom": 37}, "structure": {"cell": {"a": 4.107, "c": 6.683}, "sites": [["Mg", "1a", 0, 0, 0], ["Ni", "1b", 0, 0, 0.5], ["Al", "1c", 0.5, 0.5, 0], ["Al", "4i", 0, 0.5, 0.3004]], "relaxed_in": "r²SCAN", "before_relaxation": {"source": "a calculated one from the Alexandria database", "space_group": "P4/mmm", "cell": {"a": 4.155, "c": 6.693}, "sites": [["Mg", "1a", 0, 0, 0], ["Ni", "1b", 0, 0, 0.5], ["Al", "1c", 0.5, 0.5, 0], ["Al", "4i", 0, 0.5, 0.2993]]}}, "notes_on_the_results": {"notes": ["No lower state came from starting with parallel or opposed spins."]}, "run_times": {"relaxation_and_ground_state": ["The learned potential PET-OMat, first guess at the structure, which DFT may not use (7 atoms): 8 s on 4 vCPUs (AMD EPYC).", "r²SCAN single point, 10 runs: from 4 s (7 atoms, 294 k-points, light settings) to 13 s (14 atoms, 144 k-points, spin-polarised, light settings) on 4 vCPUs (AMD EPYC), summing to 79 s.", "r²SCAN relaxation (7 atoms, 384 k-points, 6 steps): 11 s on 4 vCPUs (AMD EPYC).", "r²SCAN relaxation (7 atoms, 720 k-points, 5 steps): 6 s on 16 vCPUs (AMD EPYC).", "r²SCAN single point with band energies (7 atoms, 384 k-points, bands at 193 k-points): 10 s on 4 vCPUs (AMD EPYC).", "Together these used 8.8 vCPU-minutes."]}}